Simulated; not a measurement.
{"formula": "C12H16AuNS", "space_group": "P-1", "property": "Mössbauer parameters", "of": {"nucleus": "197Au"}, "method": {"name": "r²SCAN+rVV10", "program": "dft", "known_error": "Those of linear gold(I) were 11 to 38% too small, and those of square-planar gold(III) up to 1.9 mm/s off, most of all where the measured one is near zero."}, "notes": ["Spin–orbit coupling is left out, which can move the gradients at and beside Au. In our tests it moved some heavy elements' by next to nothing, and Bi's in Bi₂Se₃ by over half.", "The line was fitted to shifts from −1.47 to +2.45 mm/s, so one outside that range may be further off.", "The remaining notes are on the crystal's structure and ground state.", "In a crystal of molecules, the gap in r²SCAN+rVV10 was typically 35 to 45% narrower than by G₀W₀ in our tests."], "structure": {"cell": {"a": 5.335, "b": 7.363, "c": 16.533, "alpha": 88.42, "beta": 80.31, "gamma": 68.59}, "sites": [["N", "2i", 0.2365, 0.1731, 0.0618], ["H", "2i", 0.038, 0.1637, 0.7817], ["H", "2i", 0.0035, 0.2569, 0.3679], ["H", "2i", 0.0373, 0.1898, 0.2177], ["H", "2i", 0.1053, 0.8414, 0.4662], ["H", "2i", 0.1231, 0.4493, 0.3464], ["H", "2i", 0.1452, 0.3889, 0.1963], ["H", "2i", 0.2068, 0.058, 0.6363], ["H", "2i", 0.1972, 0.3354, 0.4844], ["H", "2i", 0.2391, 0.4737, 0.7248], ["H", "2i", 0.3806, 0.0932, 0.4464], ["H", "2i", 0.4378, 0.0247, 0.2868], ["H", "2i", 0.4766, -0.0303, 0.1303], ["H", "2i", 0.408, 0.3698, 0.5798], ["H", "2i", 0.4351, 0.8203, 0.8923], ["H", "2i", 0.5181, 0.2771, 0.4203], ["H", "2i", 0.4481, 0.7793, 0.7355], ["Au", "2i", 0.1913, 0.692, 0.0549], ["C", "2i", 0.0062, 0.8517, 0.3446], ["C", "2i", 0.0794, 0.224, 0.0175], ["C", "2i", 0.1009, 0.7923, 0.2624], ["C", "2i", 0.1806, 0.7951, 0.4021], ["C", "2i", 0.1889, 0.2923, 0.3562], ["C", "2i", 0.2168, 0.2316, 0.2055], ["C", "2i", 0.3296, 0.2466, 0.431], ["C", "2i", 0.369, 0.1824, 0.2778], ["C", "2i", 0.375, 0.6743, 0.2362], ["C", "2i", 0.395, 0.1289, 0.1257], ["C", "2i", 0.4526, 0.6768, 0.3765], ["C", "2i", 0.4514, 0.3828, 0.7053], ["S", "2i", 0.4743, 0.4079, 0.8661]], "relaxed_in": "r²SCAN+rVV10", "starting_structure": "a measured one from the Crystallography Open Database"}, "values": {"sites": {"Au": {"isomer_shift_mm_per_s": null, "quadrupole_splitting_mm_per_s": -8.2, "Vzz_1e21_V_per_m2": -76.9, "asymmetry": 0.19, "Vzz_axis": "towards a neighbouring C"}}}, "ground_state": {"method": "r²SCAN+rVV10", "program": "dft", "energy_above_hull_meV_per_atom": 153, "magnetic_order": "none"}, "notes_on_the_results": {"notes": ["The parameters are for atoms at rest. Velocities are for the γ ray of 77.3 keV. The splitting has the sign of eQVzz, for the ground level's tabulated quadrupole moment Q of +547 mb (Stone, IAEA, INDC(NDS)-0833, 2021).", "At Au the isomer shift comes out as +4.11 mm/s.", "By Löwdin's projections in the DFT code, Au's d orbitals hold 9.55 electrons, and dxy + dx²−y² − (dxz + dyz)/2 − dz² is +0.34, with z along the axis of Vzz. These counts move charge from anions to cations, so they compare only between sites with like neighbours, and to about 0.03 electron. A positive imbalance makes Vzz more positive, but uneven p orbitals, which aren't counted, often outweigh it.", "The isomer shift is against a source in Pt, from the density at the nucleus by a straight line that is fitted to the measured shifts of 12 sites. It misses those by nearly a fifth of their range, so the shift isn't given as a value.", "The remaining notes are on the crystal's structure and ground state.", "Its volume ends 8% smaller than in the measured structure from which it began. The calculation leaves out thermal and zero-point expansion."]}, "run_times": {"this_property": ["r²SCAN+rVV10 single point with electric field gradients (62 atoms, 80 k-points): 3.2 min on 4 vCPUs (Intel Xeon).", "r²SCAN+rVV10 single point (62 atoms, 80 k-points): 75 s on 16 vCPUs (Intel Xeon).", "Together these used 33 vCPU-minutes."]}}